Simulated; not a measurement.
{"material": "amorphous Si₆₈Ca₃₂ oxynitride with 60% N", "nominal_atomic_percent": {"Ca": 13.96, "N": 33.83, "O": 22.55, "Si": 29.66}, "how_its_cells_were_made": "The learned potential PET-MAD-S 1.6 cooled 6 melts of about 100 atoms (starting temperature 3800 to 4200 K) at 83 to 93 K/ps, with its pressure corrected to DFT's, to 45% of their starting temperature, and then to 300 K in a few ps. VASP, in r²SCAN+rVV10 without spin, then relaxed each glass's atoms and volume at 0 K. Springs kept the hot anions from pairing. So fast a quench leaves more disorder than a real glass has, and the composition may really crystallise or unmix.", "cell": "Number 4 of 6. One cell's values scatter about the glass's.", "atoms_in_the_cell": {"Ca": 14, "N": 34, "O": 21, "Si": 29}, "structure": {"method": "A learned potential's quench, last relaxed in r²SCAN+rVV10 by our DFT code.", "cubic_cell_side_angstrom": 10.637, "positions_angstrom": {"Ca": [[4.57, 8.85, 9.1], [0.52, 2.25, 2.76], [5.72, 5.74, 0.39], [4.36, 0.96, 0.11], [3.87, 3.01, 5.61], [6.86, 8.68, 2.57], [4.74, 9.87, 5.18], [9.19, 0.0, 4.69], [1.16, 3.99, 7.54], [7.07, 2.67, 10.59], [3.06, 3.75, 1.05], [0.77, 0.42, 10.29], [0.0, 6.44, 2.24], [4.1, 6.03, 7.27]], "N": [[9.24, 9.01, 6.43], [6.96, 8.82, 7.99], [10.13, 0.81, 7.0], [8.22, 1.9, 3.85], [8.9, 10.51, 8.96], [2.07, 1.91, 6.7], [6.94, 0.43, 6.32], [0.6, 8.96, 8.44], [2.58, 7.41, 8.41], [0.71, 10.41, 1.89], [3.99, 7.34, 5.28], [8.5, 10.28, 2.5], [6.09, 0.28, 9.31], [9.28, 4.41, 3.15], [5.01, 10.15, 2.75], [5.41, 1.69, 4.43], [2.66, 9.06, 3.58], [7.1, 8.8, 0.13], [0.85, 0.58, 4.52], [9.13, 1.99, 1.09], [8.32, 6.8, 9.46], [4.9, 3.26, 10.17], [6.97, 8.59, 5.07], [7.57, 2.25, 8.18], [7.65, 3.38, 5.69], [1.22, 8.06, 5.87], [8.13, 6.63, 1.69], [3.53, 8.74, 0.7], [10.24, 2.51, 9.14], [9.39, 4.61, 0.2], [3.2, 9.89, 7.12], [10.46, 8.73, 3.66], [4.67, 1.81, 7.57], [1.15, 7.07, 0.19]], "O": [[6.92, 4.24, 1.49], [9.13, 6.8, 5.03], [8.64, 4.62, 8.03], [6.43, 6.12, 4.36], [1.85, 4.01, 3.03], [3.32, 4.13, 8.04], [0.11, 5.97, 8.64], [2.34, 4.75, 5.64], [5.59, 6.74, 8.91], [7.21, 6.45, 6.83], [9.7, 8.5, 0.8], [10.4, 2.91, 5.29], [1.84, 6.52, 3.71], [3.9, 1.91, 2.1], [4.82, 7.5, 2.73], [5.86, 4.18, 7.62], [4.11, 5.1, 3.77], [6.51, 1.44, 1.82], [2.71, 0.81, 9.26], [3.56, 5.95, 0.73], [1.01, 2.85, 0.65]], "Si": [[7.47, 9.38, 6.46], [8.31, 7.66, 0.36], [6.25, 1.12, 7.85], [7.05, 7.15, 8.32], [10.11, 3.0, 0.12], [7.48, 6.98, 5.29], [6.94, 1.86, 5.05], [8.95, 3.39, 4.45], [5.15, 1.2, 2.83], [7.35, 9.8, 9.45], [4.63, 3.34, 8.56], [9.19, 1.53, 8.33], [2.01, 8.7, 7.38], [8.34, 4.92, 1.78], [9.91, 9.52, 2.06], [1.19, 9.96, 3.46], [10.2, 8.06, 5.27], [0.66, 1.51, 5.89], [9.96, 9.85, 7.74], [9.3, 5.42, 9.31], [1.02, 7.31, 9.17], [8.14, 1.25, 2.21], [2.76, 7.28, 0.43], [4.87, 6.53, 4.08], [3.93, 8.95, 2.34], [3.06, 0.9, 7.67], [2.45, 5.03, 4.07], [7.44, 3.75, 7.34], [2.45, 7.75, 4.68]]}}, "density": {"method": "The volume that VASP's r²SCAN+rVV10 gave after the learned potential's quench.", "known_error": "It was 4% from the measured density (root mean square) in 45 oxide glasses and dense films.", "g_per_cm3": 3.02}, "thermal_conductivity": {"method": "Calculated by the harmonic theory of Allen and Feldman, in r²SCAN+rVV10 without spin, by our plane-wave PAW DFT code. That relaxed the cell's atoms again at its volume, to 0.003 eV/Å, and found its force constants by perturbation theory, at 500 eV and Γ. They were interpolated to 4×4×4 wavevectors, with the long-ranged forces of the Born charges. A mode's diffusivity sums its couplings to the others by the heat flux, and we gave that sum's delta function a Gaussian's standard deviation of 1.5 meV, which is four spacings of the lower half of the modes. The modes have Bose–Einstein statistics, and the structure is frozen at every temperature. Anharmonicity, the long free paths of sound waves, any electrons' heat and a film's interfaces are left out.", "known_error": "It usually reads low, and it failed its check on films. For about 55 bulk oxide glasses at room temperature, it gave a median 0.8 of the measured value, and 0.65 to 1.1 for eight in ten. About a quarter of those were measured as diffusivities, which we multiplied by our own heat capacities. For 19 oxide and nitride films the median was 0.8 too, but that range was 0.5 to 1.6, and it predicted the changes between one laboratory's films no better than assuming none. In–Zn and In–Ga–Zn oxides read 0.45 to 0.75, and no oxide of Hf or Zr could be checked. Other temperatures are nearly unchecked, and the cold values can be much lower still, as Si₃N₄'s was at 100 K.", "at_300_k_w_per_m_k": 0.985, "along_x_y_and_z_at_300_k_w_per_m_k": [0.988, 0.972, 0.995], "by_temperature_w_per_m_k": {"100 K": 0.433, "150 K": 0.644, "200 K": 0.795, "250 K": 0.904, "300 K": 0.985, "400 K": 1.09, "500 K": 1.16, "600 K": 1.2}}, "dielectric_response": {"method": "Perturbation theory in r²SCAN+rVV10 by our DFT code, on a shifted 2×2×2 mesh, with the ions' part from the harmonic modes at Γ. One soft mode can dominate that part in a cell.", "known_error": "These weren't themselves checked against measurements. In 356 oxide cells both constants were a median 2% above those of a method in VASP, whose static constant erred by about 25% against measured oxides. That one was 1.6 to 1.8 times too high for five of nine films with much La or Zr, and only 0.4 to 0.6 of the four highest measured constants, those of Nb₂O₅, SrTa₂O₆, LaLuO₃ and a bismuth borate.", "electronic_dielectric_constant": 3.61, "static_dielectric_constant": 10.9, "mean_born_charges_e": {"Ca": 2.39, "N": -2.37, "O": -2.01, "Si": 3.08}}, "run_times": ["r²SCAN+rVV10 relaxation, perturbation theory with a field and Allen–Feldman sums in our DFT code (98 atoms): 415 s on 16 vCPUs (AMD EPYC)."]}